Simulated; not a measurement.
{"formula": "RbLaCo2Cl8", "space_group": "R-3", "property": "effective masses", "method": {"name": "r²SCAN+U+rVV10 without spin–orbit coupling or phonons, as the bare bands' conductivity masses, averaged over each edge's carriers at 300 K", "program": "The DFT code and BoltzTraP2 26.3.1"}, "notes": ["A carrier's mass is the harmonic mean over directions.", "The distance to the next band is the least at one k-point, among the states within 0.1 eV of the edge.", "The moments are held in their order, which a real crystal may have lost at 300 K. Another order, even of nearly the same energy, can halve or double a heavy mass.", "Values are capped at 50 mₑ. A heavier mass is only rough, and the interpolation's noise can make it far too light.", "These masses can depend strongly on the U, and with the same U two codes differed by a quarter in one of our tests. Real carriers in such a crystal may hop as small polarons, which are left out.", "Coordinates of k are in the reciprocal axes of the conventional cell.", "The remaining notes are on the crystal's structure and ground state.", "In our tests on five chlorides and bromides, the gap in r²SCAN with a U was up to 1.5 eV too narrow.", "r²SCAN+U+rVV10 can choose the wrong magnetic order, or give one to a crystal that really has none."], "caution": "Some of these results are doubtful; see the notes after them.", "structure": {"cell": {"a": 6.455, "c": 27.452}, "sites": [["Rb", "3a", 0, 0, 0], ["La", "3b", 0, 0, 0.5], ["Co", "6c", 0, 0, 0.2553], ["Cl", "6c", 0, 0, 0.3355], ["Cl", "18f", -0.0119, 0.3489, 0.4413]], "relaxed_in": "r²SCAN+U+rVV10 (U = 2.3 eV on Co)", "starting_structure": "a calculated one from the Alexandria database"}, "values": {"electron_mass_mₑ": "over 50", "electron_masses_by_direction_mₑ": {"in the ab plane": "over 50", "along c": "over 50"}, "electron_density_of_states_mass_mₑ": 25, "effective_density_of_conduction_states_at_300_K_per_cm3": 3.2e+21, "conduction_bottom_at": "zone-boundary point k = (0, 0, 1.5)", "distance_to_the_next_conduction_band_of_its_spin_eV": 0.19, "hole_mass_mₑ": 7.9, "hole_masses_by_direction_mₑ": {"in the ab plane": 5.5, "along c": "over 50"}, "hole_density_of_states_mass_mₑ": 11, "effective_density_of_valence_states_at_300_K_per_cm3": 9.3e+20, "valence_top_at": "near k = (0.67, −0.36, 0.48)", "distance_to_the_next_valence_band_of_its_spin_eV": 0.08}, "ground_state": {"method": "r²SCAN+U+rVV10", "program": "dft", "energy_above_hull_meV_per_atom": 94, "magnetic_order": "antiferromagnetic", "kind_of_order_is_decided_in_this_method": false}, "notes_on_the_results": {"notes": ["Electrons, whose edge lies at the zone-boundary point k = (0, 0, 1.5): 200 mₑ in the ab plane and 350 along c, with a harmonic mean of 230. Their density-of-states mass, with all bands and valleys, is 25.2 mₑ. At the edge's own wavevector, the next band of its spin lies 0.22 eV higher. Among the states within 0.1 eV of the edge, that vertical distance falls to about 0.19 eV.", "Holes, whose edge lies at a point near k = (0.67, −0.36, 0.48): 5.48 mₑ in the ab plane and 69 along c, with a harmonic mean of 7.90. Their density-of-states mass, with all bands and valleys, is 11.1 mₑ. At the edge's own wavevector, the next band of its spin lies 0.27 eV lower. Among the states within 0.1 eV of the edge, that vertical distance falls to about 0.08 eV.", "HSE06 puts the conduction bottom at zone-boundary point k = (0, 0.5, 1), so the electrons' masses may differ from these.", "The remaining notes are on the crystal's structure and ground state.", "The magnetic order is undecided, since the lowest states are too close to rank with confidence.", "The gap depends on the order: in r²SCAN+U+rVV10 and on the same k-points, another state, with a net moment of 6.0 μB per formula unit, has a gap that is 0.13 eV narrower."], "on_the_method": {"known_error": "We have no test on magnets or on bands as narrow as its electrons' and holes', whose masses depend strongly on the functional and the U, and whose real carriers often hop as small polarons."}}, "run_times": {"this_property": ["r²SCAN+U+rVV10 single point with band energies, 5 runs (12 atoms, 196 k-points, spin-polarised): from 10 s (bands at 1 k-point) to 99 s (bands at 189 k-points) on 16 vCPUs, summing to 4.3 min.", "BoltzTraP2, band interpolation and Boltzmann transport (12 atoms, 12 bands, 184 irreducible k-points): 5 s on 4 vCPUs (AMD EPYC).", "Together these used 69 vCPU-minutes."]}}